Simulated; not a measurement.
{"material": "amorphous Si₈₄Sr₁₆ oxynitride with 74% N", "family": "silicate glasses and oxynitrides", "design": {"base": "Si", "second": "Sr", "second_percent": 16, "third": null, "third_percent": 0, "fourth": null, "fourth_percent": 0, "nitrogen": 74}, "nominal_atomic_percent": {"N": 42.42, "O": 14.9, "Si": 35.85, "Sr": 6.83}, "method": "One cell of this glass, which learned potentials quenched from the melt and DFT then relaxed. One cell's values scatter about the glass's. Springs kept the hot anions from pairing. So fast a quench leaves more disorder than a real glass has, and the composition may really crystallise or unmix. VASP then calculated the cells in r²SCAN+rVV10 at one k-point, without spin. A cell counts as relaxed if no force is over 0.15 eV/Å. A learned potential proposes how the ions follow a strain or a field, and directions in which it slides are pinned. That can leave one cell's modulus a fifth too high. The moduli are Voigt's averages, an upper bound. Neighbours are counted within 1.32 times the cation's usual distance to its three nearest anions, and their means are over the cations. The mean bond length averages each kind of bond's median. The formation energy is from the elements' crystals and molecules, whose runs had their own cutoff and k-meshes, with no correction. The electrons' responses are plain r²SCAN's. The spectrum is of independent electrons on a finer mesh, with the empty bands raised by HSE06's shift. Tauc's line is fitted where α is 30,000 to 200,000 per cm, and no gap is given where it ends well below the cells' lowest transitions. The index is at 633 nm, from ε∞ in a finite field, with that spectrum's dispersion.", "check_against_measurements": {"summary": "Against measurements on dense films and bulk glasses of oxides and oxynitrides, this method's mean error, and its root-mean-square error in a change, were: density 1% low and 5% (45 cases); Young's modulus 18% low and 21% (29 cases); index 1% high and 3% (34 cases); dielectric constant κ 3% low and 37% (76 cases); Tauc gap 13% low and 23% (31 cases, and 1 with no value). Over amorphous materials of all sorts, they were 1% high and 2% for 50 bond lengths, and 1% high and 13% for 53 coordination numbers. No formation energy or thermal conductivity was compared.", "properties": {"density": {"bar": "met", "least_change_taken_as_resolved": "12%"}, "Young's modulus": {"bar": "missed, with an error in a change of 21% (23% among films), against a bar of 11% and 64% for predicting no change", "least_change_taken_as_resolved": "26%"}, "refractive index": {"bar": "missed, with an error in a change of 4.1% among films, against a bar of 3.5% and 19% for predicting no change", "least_change_taken_as_resolved": "7%"}, "dielectric constant κ": {"bar": "missed, with an error in a change of 37% (45% among films), against a bar of 15% and 90% for predicting no change", "least_change_taken_as_resolved": "57%"}, "Tauc gap": {"bar": "missed, with an error in a change of 23%, against a bar of 9% and 39% for predicting no change", "least_change_taken_as_resolved": "26%"}, "mean bond length": {"bar": "missed, with an error in a change of 2.7% among films, against a bar of 2% and 22% for predicting no change", "least_change_taken_as_resolved": "4%"}, "mean coordination number": {"bar": "missed, with an error in a change of 13% (15% among films), against a bar of 10% and 69% for predicting no change", "least_change_taken_as_resolved": "17%"}}}, "atoms_in_the_cell": {"N": 44, "O": 15, "Si": 37, "Sr": 7}, "density_g_per_cm3": 3.223, "youngs_modulus_gpa": 153.434, "mean_coordination": 4.477, "mean_bond_length_angstrom": 1.981, "formation_energy_ev_per_atom": -1.566, "static_dielectric_constant": 9.065, "refractive_index": 1.919, "tauc_gap_ev": 4.121, "bulk_modulus_gpa": 100.651, "shear_modulus_gpa": 61.574, "electronic_dielectric_constant": 3.579, "hse06_gap_between_levels_at_gamma_ev": 3.769, "failures": [], "structure_from_the_learned_potential": {"cubic_cell_side_angstrom": 10.904, "positions_angstrom": {"N": [[8.655, 2.695, 5.217], [2.139, 3.282, 0.488], [5.261, 7.831, 8.609], [9.51, 4.498, 6.936], [2.414, 1.835, 8.616], [6.33, 0.398, 10.526], [9.907, 5.101, 9.424], [10.818, 8.673, 2.406], [7.89, 2.454, 7.945], [1.669, 0.216, 1.835], [7.48, 1.17, 3.172], [5.882, 7.023, 5.945], [3.633, 8.662, 6.168], [4.851, 5.336, 4.085], [3.391, 6.255, 7.343], [8.154, 10.74, 5.799], [7.756, 8.651, 10.06], [5.133, 2.298, 7.675], [8.385, 9.547, 3.431], [6.539, 4.288, 6.267], [1.589, 10.482, 4.664], [1.268, 4.538, 7.922], [1.15, 5.863, 1.99], [2.004, 7.985, 3.587], [4.833, 1.617, 1.961], [8.546, 7.168, 2.232], [10.649, 2.139, 8.529], [8.471, 7.684, 5.257], [10.222, 0.968, 4.385], [3.89, 10.648, 3.919], [0.642, 2.826, 5.883], [5.452, 2.221, 4.746], [10.521, 9.274, 5.263], [10.756, 3.516, 3.272], [5.787, 6.394, 1.649], [5.901, 9.907, 1.982], [3.354, 3.477, 6.351], [7.809, 6.572, 7.974], [1.069, 10.685, 9.984], [10.782, 6.927, 7.996], [8.617, 10.214, 1.127], [3.551, 0.655, 6.239], [2.684, 2.096, 3.98], [7.845, 5.07, 0.312]], "O": [[7.373, 8.862, 7.394], [8.741, 0.275, 9.416], [10.58, 4.065, 0.698], [8.807, 2.698, 10.467], [2.024, 8.452, 0.742], [10.321, 6.127, 4.108], [3.728, 10.403, 0.264], [1.484, 5.773, 10.327], [4.135, 4.329, 1.604], [3.563, 4.252, 9.114], [0.584, 0.052, 7.203], [4.189, 2.326, 10.593], [6.426, 3.705, 2.552], [7.593, 5.541, 4.219], [1.763, 4.867, 4.509]], "Si": [[6.929, 7.954, 8.806], [2.09, 3.332, 5.059], [4.525, 7.476, 7.069], [5.187, 0.068, 0.878], [7.695, 10.287, 10.556], [2.875, 2.94, 9.844], [8.437, 1.069, 4.684], [10.302, 2.694, 4.648], [3.777, 2.793, 1.235], [9.157, 8.83, 2.093], [5.341, 4.988, 2.54], [8.753, 6.62, 3.922], [0.482, 5.049, 3.426], [9.339, 5.884, 8.004], [9.017, 1.874, 9.007], [2.082, 10.24, 0.429], [7.405, 6.307, 1.271], [0.026, 3.479, 7.361], [3.192, 10.059, 5.474], [0.721, 9.063, 3.903], [0.54, 5.709, 8.978], [2.961, 4.727, 7.623], [8.79, 9.366, 5.045], [7.386, 10.495, 2.435], [4.083, 1.265, 4.676], [9.222, 4.319, 10.72], [6.101, 2.21, 3.08], [7.409, 7.461, 6.528], [5.295, 3.156, 6.221], [0.969, 0.869, 8.687], [2.358, 0.464, 3.298], [1.314, 7.652, 2.058], [8.106, 3.497, 6.627], [0.162, 10.902, 5.575], [1.162, 4.728, 0.699], [3.551, 1.878, 7.372], [6.149, 5.526, 5.09]], "Sr": [[6.308, 3.179, 9.81], [10.065, 9.16, 8.723], [1.463, 6.99, 5.964], [4.771, 8.141, 3.528], [3.961, 6.896, 10.449], [6.483, 0.21, 7.663], [10.4, 1.548, 1.525]]}}, "structure_relaxed_by_dft": {"cubic_cell_side_angstrom": 10.893, "positions_angstrom": {"N": [[8.655, 2.69, 5.222], [2.13, 3.265, 0.488], [5.261, 7.827, 8.604], [9.501, 4.498, 6.935], [2.406, 1.829, 8.61], [6.331, 0.406, 10.523], [9.898, 5.123, 9.432], [10.803, 8.661, 2.401], [7.866, 2.459, 7.939], [1.679, 0.231, 1.825], [7.479, 1.172, 3.169], [5.867, 7.022, 5.93], [3.621, 8.645, 6.17], [4.833, 5.32, 4.087], [3.394, 6.245, 7.343], [8.147, 10.728, 5.789], [7.761, 8.662, 10.035], [5.131, 2.294, 7.679], [8.372, 9.526, 3.427], [6.534, 4.296, 6.268], [1.59, 10.479, 4.65], [1.271, 4.538, 7.917], [1.148, 5.858, 1.988], [2.007, 7.991, 3.581], [4.837, 1.607, 1.965], [8.526, 7.152, 2.226], [10.636, 2.146, 8.517], [8.468, 7.667, 5.255], [10.215, 0.969, 4.366], [3.891, 10.637, 3.928], [0.647, 2.832, 5.871], [5.467, 2.219, 4.753], [10.509, 9.268, 5.255], [10.752, 3.513, 3.264], [5.756, 6.376, 1.634], [5.89, 9.902, 1.988], [3.352, 3.469, 6.353], [7.804, 6.575, 7.966], [1.057, 10.662, 9.964], [10.777, 6.927, 7.988], [8.609, 10.211, 1.128], [3.572, 0.635, 6.251], [2.703, 2.095, 3.981], [7.815, 5.056, 0.3]], "O": [[7.357, 8.857, 7.377], [8.734, 0.281, 9.396], [10.566, 4.061, 0.701], [8.798, 2.693, 10.461], [2.025, 8.448, 0.742], [10.309, 6.116, 4.105], [3.73, 10.388, 0.251], [1.504, 5.758, 10.32], [4.104, 4.304, 1.627], [3.576, 4.233, 9.114], [0.581, 0.066, 7.185], [4.181, 2.292, 10.592], [6.417, 3.704, 2.545], [7.577, 5.532, 4.214], [1.769, 4.865, 4.5]], "Si": [[6.928, 7.948, 8.799], [2.099, 3.328, 5.049], [4.522, 7.469, 7.07], [5.183, 0.074, 0.879], [7.701, 10.289, 10.542], [2.874, 2.923, 9.842], [8.434, 1.07, 4.676], [10.299, 2.694, 4.641], [3.76, 2.768, 1.244], [9.143, 8.817, 2.084], [5.314, 4.974, 2.538], [8.739, 6.606, 3.915], [0.485, 5.046, 3.416], [9.332, 5.885, 7.998], [9.006, 1.883, 8.994], [2.079, 10.235, 0.42], [7.38, 6.296, 1.262], [0.03, 3.48, 7.35], [3.188, 10.045, 5.469], [0.724, 9.066, 3.895], [0.548, 5.714, 8.975], [2.964, 4.717, 7.629], [8.779, 9.348, 5.038], [7.379, 10.487, 2.434], [4.1, 1.259, 4.684], [9.211, 4.319, 10.712], [6.099, 2.207, 3.082], [7.394, 7.451, 6.514], [5.296, 3.158, 6.232], [0.959, 0.873, 8.678], [2.372, 0.468, 3.29], [1.313, 7.645, 2.059], [8.097, 3.503, 6.621], [0.163, 0.003, 5.556], [1.165, 4.717, 0.703], [3.551, 1.871, 7.372], [6.132, 5.52, 5.085]], "Sr": [[6.296, 3.161, 9.832], [10.028, 9.175, 8.606], [1.462, 6.969, 5.957], [4.765, 8.119, 3.526], [3.949, 6.955, 10.47], [6.469, 0.206, 7.675], [10.392, 1.546, 1.515]]}}, "run_times": ["melt and quench on the learned potential PET-MAD-S 1.6 (with VASP's single points, to correct its pressure), 6 runs (101 to 103 atoms): 3,390 to 4,184 s each on 4 vCPUs (Intel Xeon).", "r²SCAN+rVV10 relaxation in VASP, 6 runs (101 to 103 atoms): 363 to 1,553 s each on 16 vCPUs (AMD EPYC, Intel Xeon).", "r²SCAN response to a field in VASP, 4 runs (101 to 103 atoms): 918 to 1,222 s each on 16 vCPUs (AMD EPYC, Intel Xeon).", "r²SCAN+rVV10 force constants in VASP, 4 runs (101 to 103 atoms): 419 to 800 s each on 16 vCPUs (AMD EPYC, Intel Xeon).", "r²SCAN+rVV10 elastic constants in VASP, 6 runs (101 to 103 atoms): 808 to 1,612 s each on 16 vCPUs (AMD EPYC).", "HSE06 levels in VASP, 4 runs (101 to 103 atoms): 151 to 218 s each on 16 vCPUs (AMD EPYC).", "r²SCAN optical spectrum in VASP, 4 runs (101 to 103 atoms): 521 to 800 s each on 16 vCPUs (AMD EPYC)."]}